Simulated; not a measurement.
{"formula": "Ce3Au2Sb3", "space_group": "P6_3/mmc", "property": "band gap", "method": {"name": "HSE06, without phonons or spin–orbit coupling", "program": "dft", "known_error": "In our tests HSE06 closed several narrow gaps, of up to 0.3 eV, and an optical one of 0.75 eV. A zero can also be false where the real crystal has a lower symmetry."}, "notes": ["The run keeps the crystal's symmetry, so it could miss a gap that needs orbitals or charges to order.", "The remaining notes are on the crystal's structure and ground state.", "r²SCAN leaves the 4f electron of trivalent Ce at the Fermi level, which can make an insulator a metal. A partly filled 4f shell has several states in r²SCAN, and a calculation can end in one that is up to 0.1 eV per atom above the lowest.", "r²SCAN+rVV10 can give a metal moments that are too large, or that the real one lacks, and can choose the wrong order."], "caution": "The crystal's structure or ground state is in some doubt; see the notes after the results.", "values": {"band_gap_eV": 0.0}, "structure": {"cell": {"a": 4.618, "c": 24.166}, "sites": [["Ce", "2c", "1/3", "2/3", 0.25], ["Ce", "4f", "1/3", "2/3", 0.0759], ["Au", "4e", 0, 0, 0.1884], ["Sb", "2a", 0, 0, 0], ["Sb", "4f", "1/3", "2/3", 0.6535]], "relaxed_in": "r²SCAN+rVV10", "starting_structure": "a calculated one from the Materials Project"}, "ground_state": {"method": "r²SCAN+rVV10", "program": "dft", "energy_above_hull_meV_per_atom": 6, "band_gap_eV": 0.0, "magnetic_order": "antiferromagnetic", "kind_of_order_is_decided_in_this_method": false}, "notes_on_the_results": {"notes": ["The bands touch, cross or nearly do, so any gap is under 0.05 eV.", "The band edges aren't followed once the gap has closed, so how far the bands overlap or have crossed is unknown.", "The remaining notes are on the crystal's structure and ground state.", "The magnetic order is undecided, since the lowest states are too close to rank with confidence.", "An earlier run with moments ended about 43 meV per atom below the ground state that is given, in a state of the electrons that the final runs didn't find again. So the crystal's energy is probably too high by about that, and the differences between its magnetic orders are in doubt.", "The ground state leaves out spin–orbit coupling, which would change its few states at the Fermi level.", "A further run with spin–orbit coupling ended with markedly other moments than the ground state's, which may or may not be the coupling's doing."]}, "run_times": {"this_property": ["HSE06 single point with band energies, 2 runs (32 atoms, 8 k-points, bands at 7 k-points, spin-polarised): 37 to 94 min each on 32 vCPUs (AMD EPYC).", "PBEsol+U single point, with its SCF unconverged (32 atoms, 6 k-points, spin-polarised): 8.2 min on 4 vCPUs (AMD EPYC).", "PBEsol+U single point, 2 runs (32 atoms, 6 k-points, spin-polarised): 3.2 to 7.6 min each on 4 vCPUs (AMD EPYC).", "PBEsol+U search for the lowest filling of the orbitals (32 atoms, 6 k-points, spin-polarised, light settings): 58 s on 16 vCPUs (AMD EPYC).", "Together these used 71 vCPU-hours."]}}